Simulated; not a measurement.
{"material": "amorphous SiO₂/largely crystalline HfO₂ with an oxide layer of 75% Sc and 25% Bi", "family": "dipole layers between amorphous silica and largely crystalline hafnia", "design": {"dopant": "Bi", "codopant": "Sc", "share": 75}, "added_cations_1e14_per_cm2": {"Bi": 1.81, "Sc": 5.44}, "method": "Learned potentials made this structure. NEP89 quenched the two films, and PET-MAD relaxed them, and then, with every mass set to 25 u, melted the middle of the stack at 5000 K, held it at 3200 K for 4.5 ps, cooled it to 1400 K in 9 ps and then to 100 K, and relaxed it. r²SCAN at 500 eV (PAW, Γ point, dipole correction) then relaxed it for up to 12 steps, towards 0.12 eV/Å. Atoms tagged 0 stayed where the potentials put them, and those tagged 2 moved as one body. The undoped stacks' and crystalline oxides' values were calculated beforehand in the DFT code, with the same PAW files. A threshold shift is the vacuum step of a blank, which is the same stack with a layer of HfO₂, less this stack's.", "check_against_measurements": "This method missed its check: for six elements, differences between mean shifts were 0.32 V off, where 0.25 was allowed and predicting no change gives 0.44. That supports a large change's direction, and not its size. The other quantities are unchecked. No measured shift was compared for Bi. Measured with Sc alone, in other stacks: −0.05 V for a whole film of its oxide, with fixed charge taken out (Adachi et al., ECS Transactions 11(4), 157, 2007).", "limits": "There is no silicon channel, gate metal or fixed charge, and the layer was put at the interface by hand. The potentials have no explicit long-range electrostatics. PET-MAD's energies favour large dipoles more than r²SCAN's do, so it probably exaggerates differences between layers. The slab's free faces can set its gap. The melt's height is fixed by an assumed volume for each oxide, which the added thickness mostly repeats.", "note": "This is one small glass. Its step scatters from glass to glass by 0.6 to 1.2 V, depending on the layer, so only the mean of many is a prediction. A state's shares are as the DFT code divides it among the atoms, and another division would give other shares.", "zero_of_the_shifts": "The blank only adds HfO₂ to HfO₂, which should shift nothing, yet its vacuum step lies 0.26 ± 0.05 V from that of the stack with no layer, for an unknown cause. So the zero of these shifts is unsure by about that much, and those from the blank were mostly more negative than the measured ones.", "threshold_shift_of_all_cells_V": {"mean": -0.292, "standard_error": 0.066, "cells": 126, "mean_from_the_stack_with_no_layer": -0.022}, "r2SCAN": {"vacuum_step_hafnia_less_silica_eV": -1.033, "slab_gap_eV": 3.976, "highest_filled_state_shares": {"O": 0.93, "Si": 0.02, "Hf": 0.01, "Sc": 0.02, "Bi": 0.02}, "lowest_empty_state_shares": {"O": 0.4, "Si": 0.03, "Hf": 0.0, "Sc": 0.11, "Bi": 0.47}, "threshold_shift_V": -0.789, "largest_force_left_eV_per_angstrom": 0.048, "dopants": {"Bi": {"effective_coordination_number": 2.93, "oxygen_bond_angstrom": 2.122, "share_of_its_oxygens_on_Si": 0.5, "share_of_its_oxygens_on_Hf": 0.17}, "Sc": {"effective_coordination_number": 5.04, "oxygen_bond_angstrom": 2.086, "share_of_its_oxygens_on_Si": 0.3, "share_of_its_oxygens_on_Hf": 0.65}}, "Si_O_Si_bridges": 43, "oxygens_on_one_Si": 10, "O_O_bonds": 0}, "structure_from_the_learned_potentials": {"cell_angstrom": [10.5, 10.5, 29.0], "elements": "O O Si O O O O O O Si Si Si Si O O Si O Si O O O Si Si O O Si O O Si O O O O Si O Si Si O O Si O O O O O O O O Si O O O Si O O O O Si Si Si Si O Si Si O O O O O Si O O Hf O O Hf O Hf Hf O O O Hf Hf O O Hf O Hf O Hf O O O Hf O Hf O O O O O Hf O O O O O O O O O O O O O O O O Hf O O Hf Hf O O O Hf O O Hf Hf O O O Hf O O Hf Hf O Hf Hf Hf Sc O O Sc Bi Sc Sc Sc Sc O O O O O O Bi O O O O", "tags": "11001001010010001110111011101010100111100110100101100101011000010011101021212121212121112222221211111221222211121111211111121122221122221221212211111111111111111111", "positions_angstrom": [[8.392, 5.889, 17.949], [4.485, 8.435, 9.99], [0.344, 5.976, 6.241], [9.718, 9.804, 5.429], [2.976, 1.969, 8.501], [4.152, 6.838, 7.928], [7.251, 0.693, 5.314], [7.584, 5.061, 11.684], [0.529, 8.757, 7.548], [6.57, 1.365, 10.695], [0.458, 9.596, 8.92], [3.5, 6.407, 6.501], [4.145, 4.629, 11.376], [6.832, 5.11, 6.791], [0.654, 3.058, 7.972], [5.507, 4.121, 6.659], [6.965, 0.097, 9.766], [9.262, 8.777, 11.23], [7.933, 5.682, 9.161], [6.113, 8.684, 7.933], [5.045, 2.336, 14.272], [4.204, 2.81, 9.156], [7.826, 6.267, 10.662], [4.323, 5.068, 6.044], [0.101, 9.088, 12.102], [1.63, 9.0, 11.522], [3.06, 5.041, 12.507], [5.189, 3.599, 8.167], [1.4, 1.97, 8.942], [5.562, 2.706, 5.787], [7.863, 3.232, 13.612], [8.28, 10.356, 7.517], [2.336, 10.356, 12.005], [6.818, 10.139, 8.2], [4.544, 0.043, 5.397], [1.896, 1.427, 12.034], [5.174, 1.357, 15.54], [4.768, 7.61, 12.692], [9.561, 9.304, 9.718], [5.759, 1.071, 5.951], [3.595, 9.379, 7.548], [4.767, 5.918, 10.679], [5.194, 1.904, 10.031], [9.48, 6.137, 7.17], [10.277, 2.059, 16.188], [8.721, 3.647, 7.521], [3.735, 7.748, 5.539], [1.614, 9.024, 9.896], [0.486, 8.895, 5.914], [1.341, 2.004, 10.587], [9.205, 7.092, 11.114], [1.92, 6.02, 6.718], [4.563, 8.34, 8.352], [5.945, 1.022, 12.223], [1.916, 9.595, 5.469], [3.434, 3.856, 10.137], [0.292, 7.362, 5.344], [5.139, 7.431, 11.133], [4.883, 2.239, 12.707], [8.717, 0.44, 6.045], [3.476, 9.358, 5.919], [0.119, 4.393, 5.762], [10.071, 3.192, 6.756], [8.26, 3.614, 12.11], [9.642, 1.796, 6.044], [0.574, 0.648, 8.544], [2.207, 7.647, 12.103], [0.841, 1.682, 13.224], [6.425, 2.07, 16.346], [8.234, 5.179, 7.658], [8.078, 9.49, 11.994], [5.866, 0.78, 7.547], [6.614, 5.901, 22.16], [10.132, 7.236, 16.233], [4.865, 7.015, 21.869], [4.946, 4.424, 19.604], [6.612, 4.528, 23.632], [6.651, 1.752, 18.392], [1.366, 3.238, 23.26], [9.987, 8.48, 19.643], [3.115, 4.529, 23.631], [6.647, 0.44, 20.059], [8.365, 8.488, 23.256], [3.158, 1.416, 18.065], [1.367, 9.743, 21.673], [9.205, 4.887, 15.404], [8.378, 4.371, 19.43], [8.661, 0.796, 14.527], [3.113, 5.901, 22.157], [3.114, 9.778, 23.632], [10.115, 0.655, 22.156], [10.114, 4.531, 23.632], [3.115, 2.088, 23.686], [6.615, 7.338, 23.685], [1.39, 9.521, 19.511], [1.366, 4.492, 21.676], [10.173, 7.037, 18.292], [10.128, 5.728, 19.964], [6.395, 6.758, 16.275], [4.724, 5.737, 18.14], [6.541, 8.39, 19.796], [8.363, 4.493, 21.677], [8.365, 3.237, 23.259], [1.713, 2.816, 18.427], [10.115, 2.09, 23.684], [3.114, 7.337, 23.682], [4.865, 1.766, 21.869], [10.115, 7.34, 23.684], [4.551, 2.787, 18.578], [5.275, 3.678, 12.064], [4.825, 8.293, 17.647], [8.363, 9.742, 21.672], [7.902, 8.442, 17.668], [10.196, 0.454, 19.996], [2.773, 6.699, 15.754], [8.385, 0.575, 18.134], [8.364, 7.017, 21.868], [1.404, 8.096, 18.014], [6.649, 5.652, 20.0], [8.272, 6.635, 15.755], [3.122, 0.395, 19.927], [8.385, 3.072, 17.793], [10.172, 1.723, 18.304], [6.614, 0.652, 22.159], [3.052, 5.267, 20.018], [7.744, 2.444, 11.008], [10.114, 9.781, 23.625], [1.366, 8.488, 23.256], [4.864, 9.739, 21.675], [1.366, 1.769, 21.869], [8.24, 9.579, 19.505], [1.262, 4.409, 19.534], [4.866, 4.49, 21.674], [6.615, 2.088, 23.685], [6.615, 9.779, 23.631], [4.865, 8.485, 23.258], [6.726, 3.214, 19.76], [8.364, 1.768, 21.868], [3.114, 0.652, 22.16], [3.207, 7.071, 17.734], [1.364, 7.018, 21.867], [4.855, 9.476, 19.555], [10.114, 5.903, 22.16], [4.866, 3.237, 23.258], [6.352, 8.843, 16.297], [3.332, 2.085, 12.336], [5.728, 10.375, 15.07], [0.732, 5.674, 15.672], [0.19, 0.484, 14.839], [3.127, 6.77, 13.621], [8.414, 2.874, 15.484], [6.499, 6.898, 18.37], [7.347, 10.089, 13.671], [0.987, 5.916, 13.763], [1.146, 5.539, 17.813], [5.125, 0.306, 18.04], [10.055, 3.203, 19.712], [3.195, 8.314, 19.622], [3.673, 1.338, 16.149], [0.768, 5.425, 11.773], [9.855, 3.891, 11.928], [7.722, 8.412, 14.78], [6.738, 7.445, 10.795], [1.316, 0.33, 17.941]]}, "structure_after_r2SCAN": {"cell_angstrom": [10.5, 10.5, 29.0], "elements": "O O Si O O O O O O Si Si Si Si O O Si O Si O O O Si Si O O Si O O Si O O O O Si O Si Si O O Si O O O O O O O O Si O O O Si O O O O Si Si Si Si O Si Si O O O O O Si O O Hf O O Hf O Hf Hf O O O Hf Hf O O Hf O Hf O Hf O O O Hf O Hf O O O O O Hf O O O O O O O O O O O O O O O O Hf O O Hf Hf O O O Hf O O Hf Hf O O O Hf O O Hf Hf O Hf Hf Hf Sc O O Sc Bi Sc Sc Sc Sc O O O O O O Bi O O O O", "tags": "11001001010010001110111011101010100111100110100101100101011000010011101021212121212121112222221211111221222211121111211111121122221122221221212211111111111111111111", "positions_angstrom": [[8.286, 5.881, 17.736], [4.47, 8.45, 9.984], [0.344, 5.976, 6.241], [9.718, 9.804, 5.429], [2.975, 1.938, 8.426], [4.152, 6.838, 7.928], [7.251, 0.693, 5.314], [7.598, 5.062, 11.665], [0.529, 8.757, 7.548], [6.569, 1.377, 10.627], [0.458, 9.596, 8.92], [3.5, 6.407, 6.501], [4.115, 4.629, 11.276], [6.832, 5.11, 6.791], [0.654, 3.058, 7.972], [5.507, 4.121, 6.659], [6.966, 0.08, 9.754], [9.254, 8.786, 11.203], [7.936, 5.687, 9.155], [6.113, 8.684, 7.933], [5.026, 2.427, 14.175], [4.189, 2.775, 9.106], [7.819, 6.278, 10.654], [4.323, 5.068, 6.044], [0.08, 9.122, 12.083], [1.613, 9.007, 11.521], [3.01, 5.007, 12.395], [5.189, 3.599, 8.167], [1.412, 1.96, 8.915], [5.562, 2.706, 5.787], [7.863, 3.13, 13.45], [8.28, 10.356, 7.517], [2.33, 10.347, 12.031], [6.818, 10.139, 8.2], [4.544, 0.043, 5.397], [1.921, 1.427, 12.0], [5.109, 1.373, 15.387], [4.725, 7.543, 12.662], [9.557, 9.287, 9.687], [5.759, 1.071, 5.951], [3.595, 9.379, 7.548], [4.714, 5.928, 10.584], [5.166, 1.858, 9.978], [9.48, 6.137, 7.17], [10.276, 2.119, 16.058], [8.721, 3.647, 7.521], [3.735, 7.748, 5.539], [1.617, 9.047, 9.896], [0.486, 8.895, 5.914], [1.373, 1.992, 10.552], [9.192, 7.107, 11.106], [1.92, 6.02, 6.718], [4.563, 8.34, 8.352], [5.98, 1.07, 12.165], [1.916, 9.595, 5.469], [3.403, 3.833, 10.055], [0.292, 7.362, 5.344], [5.106, 7.413, 11.104], [4.904, 2.284, 12.614], [8.717, 0.44, 6.045], [3.476, 9.358, 5.919], [0.119, 4.393, 5.762], [10.071, 3.192, 6.756], [8.282, 3.594, 11.983], [9.642, 1.796, 6.044], [0.574, 0.648, 8.544], [2.163, 7.632, 12.065], [0.873, 1.738, 13.18], [6.37, 2.056, 16.194], [8.234, 5.179, 7.658], [8.051, 9.505, 11.917], [5.866, 0.78, 7.547], [6.524, 5.894, 21.948], [10.044, 7.211, 16.034], [4.776, 7.007, 21.657], [4.865, 4.405, 19.399], [6.523, 4.52, 23.42], [6.572, 1.74, 18.218], [1.277, 3.23, 23.048], [9.886, 8.481, 19.439], [3.026, 4.521, 23.419], [6.545, 0.426, 19.851], [8.276, 8.48, 23.044], [3.075, 1.402, 17.876], [1.278, 9.735, 21.461], [9.102, 4.876, 15.215], [8.287, 4.376, 19.23], [8.683, 0.778, 14.472], [3.024, 5.894, 21.946], [3.025, 9.77, 23.42], [10.026, 0.647, 21.944], [10.025, 4.523, 23.421], [3.026, 2.08, 23.475], [6.526, 7.33, 23.473], [1.297, 9.5, 19.307], [1.277, 4.484, 21.464], [10.063, 7.033, 18.09], [10.03, 5.733, 19.764], [6.295, 6.771, 16.07], [4.678, 5.68, 17.909], [6.453, 8.371, 19.605], [8.274, 4.485, 21.465], [8.276, 3.23, 23.048], [1.651, 2.79, 18.3], [10.026, 2.082, 23.472], [3.025, 7.329, 23.47], [4.776, 1.758, 21.658], [10.026, 7.333, 23.472], [4.475, 2.747, 18.408], [5.277, 3.711, 11.944], [4.725, 8.249, 17.488], [8.274, 9.734, 21.46], [7.82, 8.433, 17.478], [10.13, 0.448, 19.797], [2.68, 6.652, 15.648], [8.316, 0.57, 17.947], [8.275, 7.009, 21.656], [1.312, 8.048, 17.851], [6.556, 5.643, 19.796], [8.174, 6.638, 15.554], [3.047, 0.376, 19.713], [8.316, 3.063, 17.618], [10.095, 1.731, 18.144], [6.525, 0.644, 21.947], [2.96, 5.323, 19.764], [7.739, 2.475, 10.849], [10.025, 9.773, 23.414], [1.277, 8.48, 23.044], [4.775, 9.732, 21.463], [1.277, 1.761, 21.657], [8.144, 9.561, 19.295], [1.164, 4.405, 19.34], [4.776, 4.482, 21.462], [6.526, 2.08, 23.474], [6.526, 9.771, 23.419], [4.776, 8.478, 23.046], [6.645, 3.215, 19.566], [8.275, 1.761, 21.656], [3.025, 0.644, 21.948], [3.12, 7.0, 17.626], [1.275, 7.01, 21.655], [4.77, 9.455, 19.346], [10.025, 5.895, 21.948], [4.776, 3.229, 23.046], [6.239, 8.837, 16.119], [3.366, 2.074, 12.242], [5.655, 10.401, 14.892], [0.613, 5.605, 15.513], [0.229, 0.508, 14.768], [3.076, 6.707, 13.577], [8.381, 2.842, 15.341], [6.406, 6.88, 18.163], [7.335, 10.146, 13.579], [0.954, 5.87, 13.625], [1.003, 5.49, 17.615], [5.06, 0.271, 17.81], [9.964, 3.208, 19.534], [3.102, 8.3, 19.449], [3.591, 1.344, 15.958], [0.778, 5.423, 11.628], [9.868, 3.875, 11.769], [7.64, 8.439, 14.635], [6.707, 7.423, 10.789], [1.233, 0.306, 17.728]]}, "run_times": ["melt and quench of 2 cells with the learned potential PET-MAD, 64 runs (164 atoms): 3,296 to 5,388 s each on 4 vCPUs (AMD EPYC).", "r²SCAN relaxation, 126 runs (164 atoms): 92 to 1,962 s each on 16 vCPUs (AMD EPYC, Intel Xeon).", "HSE06 single point, 4 runs (164 atoms): 405 to 858 s each on 16 vCPUs (AMD EPYC, Intel Xeon)."]}